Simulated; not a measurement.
{"step": "HCOOH* → CHOH* + O*", "covered_by": "CO*, 10 in the cell, or 9.1 a nm²", "face": "Ir(211)", "about": "Part of a network of reactions for the thermal atomic layer deposition of Ir on itself. The slab was cut from the crystal at rev-vdW-DF2's lattice (a = 3.859 Å), and is 8.5 Å thick, with its lowest 50% of atoms held. It has (111) terraces three atoms wide, between (100) steps. In rev-vdW-DF2's tests of this slab with Cl, CO and an adatom, a finer k-mesh than the energies' moved an energy of adsorption by up to 0.008 eV (0.4%), a wider cell (where the site was the same) by 0.009 eV (0.5%), and more held layers by 0.02 eV (1.2%), where the percentages are of those energies' mean size.", "method": "Plane-wave PAW DFT in our DFT code. rev-vdW-DF2 made the structures and vibrations, from starts that learned potentials proposed, and r²SCAN+rVV10, optB88-vdW and RPBE are single points on those structures. optB88-vdW is close kin to rev-vdW-DF2, so their agreement shows little. RPBE has no dispersion, so it binds large fragments too weakly, to the slab and to each other. A star marks what is adsorbed. Energies are electronic, with no zero-point energy unless they say so. PET-MAD ran with D3 dispersion. The slab is Ir72, with its lowest 36 atoms held, in a cell of 1.09 nm² by 25 Å, with a dipole correction. Its k-mesh is 2×2 shifted for structures and 3×3 shifted for energies, which are extrapolated from a Gaussian smearing of 0.2 eV. Each energy had a search for lower electronic states. rev-vdW-DF2's also tested for a magnet, and the other methods have spin only where it found one. In a bond or a structure the slab's atoms are marked (s) and the layer's (l), and z is from the slab's highest atom under the layer alone. Atoms count as bonded within 1.22 times the sum of their covalent radii plus 0.1 Å, and hollows of different stacking aren't told apart. Wavenumbers are with the slab held still, so by the reduced mass the stretch of a bond to one of its atoms is too low, by up to about half where that atom is much the lighter. The layer is held still too, so the stretch of a heavy atom's bond to one of its light atoms can be several times too low. The layer's copies are spectators, and whatever the equation names is added to them. Every structure has that same count, which stay whole on the slab but are arranged anew, and its energy is taken against the layer alone, as its own search arranged it, which needn't be the lowest way. What is added can squeeze the spectators into the rest of a small cell, which can cost more than on a wide face at this coverage. Only a metal atom that is added, bare or in a complex, may bond to spectators, and not if one of its ligands is their like. Any other bond to one counts as another species, and so as another step. Whether such a layer would form, or last at a process's temperature, isn't tested here. Each reactant and product is at its lowest found, in a cell of its own with the whole layer.", "the_layer_alone_in_rev-vdW-DF2": {"copies_by_their_bonds": {"C to 1 Ir": 10}}, "search": "The learned potential PET-MAD began 18 scans and 40 guesses with the bonds half made, tried tops in 64 further arrangements of the spectators, and refined the lowest. DFT tried 2 of its lowest paths, and a lower one may exist. Moves between sites, of the spectators too, are taken to be faster than the step.", "known_errors": ["Against 15 barriers of small molecules on Ru, Rh, Ir and NiAl, derived from measurements (three are those of functionals that match molecular beams, one of them RPBE), the mean absolute error was 0.41 eV (46% of the mean size) in rev-vdW-DF2, 0.50 (55%) in r²SCAN+rVV10, 0.35 (39%) in optB88-vdW and 0.16 (18%) in RPBE. On average rev-vdW-DF2 put the 7 from the gas 0.56 eV (77%) too low, the 5 splittings on the surface 0.29 eV (31%) too low and the 3 recombinations 0.28 eV (22%) too high. In rev-vdW-DF2, 29 differences between them of over 0.2 eV (0.87 on average) were 58% off, and 86% had the right sign. So rev-vdW-DF2 missed our pass mark (0.2 eV and 25%, with differences under 50% off and 85% right in sign). RPBE met it. Trends between faces are barely tested. No measured case had a halogen, a precursor or a large ligand, or was on Mo or a silicide.", "That check is of clean faces. Among spectators only two values were checked, water's binding among O on Ru and CO's barrier to burning among O on Rh (with 0.44 of a layer, against the measured 0.5), and the mean absolute error was 0.18 eV (20% of the mean size) in rev-vdW-DF2, 0.33 (37%) in r²SCAN+rVV10, 0.18 (21%) in optB88-vdW and 0.27 (30%) in RPBE. These are too few for a pass.", "A lower arrangement may exist. A fragment that is no step's reactant has seldom had such a start.", "Of 161 random states and tops on covered faces, a search twice as long from another seed found one lower by over 0.1 eV for 29 (18%), by 1.12 eV at most, and only a higher one for 25. It found one for 1 of the 2 that had none.", "In 14 random cases with no spin in the narrower cells, VASP's r²SCAN+rVV10 gave the saddles' heights over their two ends within 0.008 eV of this program's on average (1.0% of their mean size), and 0.04 eV at worst."], "outcome": "The top is a saddle that was converged on DFT's forces, with a negative curvature along its mode. DFT relaxations from its two sides gave the structures before and after it. Those could stop at 0.05 eV/Å, so either may be a shelf and no true minimum.", "top_above_the_reactants_eV": {"covered": {"rev-vdW-DF2": 1.44, "r²SCAN+rVV10": 1.47, "optB88-vdW": 1.51, "RPBE": 1.8, "range": "0.36 eV, 23% of their mean size (0.07 eV without RPBE)"}, "clean": {"rev-vdW-DF2": 0.64, "r²SCAN+rVV10": 0.68, "optB88-vdW": 0.65, "RPBE": 0.87}}, "top_above_the_free_molecule_eV": {"covered": {"rev-vdW-DF2": 0.84, "r²SCAN+rVV10": 0.58, "optB88-vdW": 0.82, "RPBE": 2.31, "range": "1.73 eV, 152% of their mean size (0.26 eV without RPBE)", "signs": "agree"}, "clean": {"rev-vdW-DF2": -0.47, "r²SCAN+rVV10": -0.67, "optB88-vdW": -0.47, "RPBE": 0.4}}, "top_above_the_products_eV": {"covered": {"rev-vdW-DF2": 0.45, "r²SCAN+rVV10": 0.44, "optB88-vdW": 0.44, "RPBE": 0.28, "range": "0.17 eV, 42% of their mean size (0.01 eV without RPBE)"}, "clean": {"rev-vdW-DF2": 1.24, "r²SCAN+rVV10": 1.34, "optB88-vdW": 1.22, "RPBE": 1.36}}, "reaction_energy_eV": {"covered": {"rev-vdW-DF2": 0.99, "r²SCAN+rVV10": 1.02, "optB88-vdW": 1.06, "RPBE": 1.51, "range": "0.52 eV, 45% of their mean size (0.07 eV without RPBE)", "signs": "agree"}, "clean": {"rev-vdW-DF2": -0.6, "r²SCAN+rVV10": -0.67, "optB88-vdW": -0.57, "RPBE": -0.49}}, "rise_of_the_top_from_the_clean_face_eV": {"rev-vdW-DF2": 1.32, "r²SCAN+rVV10": 1.25, "optB88-vdW": 1.3, "RPBE": 1.91, "range": "0.66 eV, 46% of their mean size (0.07 eV without RPBE)", "signs": "agree"}, "rates": {"about": "By transition-state theory, at kT/h over the highest in free energy of the top and the two sides, with no tunnelling, diffusion or count of equivalent paths. Where two fragments meet, a constant is per site, and is to be multiplied by both coverages. The adsorbate's atoms vibrate harmonically on a rigid slab, with imaginary modes and those under 50 cm⁻¹ raised to that, which understates the entropy of what is loosely bound. They leave out the layer's own vibrations and the entropy of its arrangements.", "°C": [200, 300, 400], "forward": {"rev-vdW-DF2_zero_point_change_to_the_top_eV": -0.08, "rev-vdW-DF2_prefactor_over_the_top_at_300_°C_per_s": "1.8e+12", "log10_rate_constant_per_s": {"rev-vdW-DF2": [-2.3, 0.3, 2.1], "r²SCAN+rVV10": [-2.6, 0.0, 1.9], "optB88-vdW": [-3.0, -0.3, 1.6], "RPBE": [-6.1, -2.9, -0.6], "range": [3.8, 3.2, 2.7], "range_without_RPBE": [0.7, 0.6, 0.5]}}, "backward": {"rev-vdW-DF2_zero_point_change_to_the_top_eV": 0.01, "rev-vdW-DF2_prefactor_over_the_top_at_300_°C_per_s": "3.9e+12", "log10_rate_constant_per_s": {"rev-vdW-DF2": [7.7, 8.6, 9.2], "r²SCAN+rVV10": [7.7, 8.6, 9.2], "optB88-vdW": [7.7, 8.6, 9.2], "RPBE": [9.4, 10.0, 10.4], "range": [1.7, 1.4, 1.2], "range_without_RPBE": [0.0, 0.0, 0.0]}}, "from_the_gas": {"about": "Of an ideal gas that is trapped at every collision, and then either leaves or takes this step, on 15 sites a nm². It assumes a free way to where the path begins, which may be a ready hole in the layer, so the real chance may be orders of magnitude lower.", "collisions_per_site_and_s_at_10_Pa": [12000.0, 11000.0, 10000.0], "log10_chance_per_collision_if_the_way_in_is_free": {"rev-vdW-DF2": [-14.2, -12.6, -11.3], "r²SCAN+rVV10": [-11.4, -10.2, -9.4], "optB88-vdW": [-14.0, -12.4, -11.2], "RPBE": [-29.9, -25.5, -22.3], "range": [18.5, 15.3, 12.9], "range_without_RPBE": [2.8, 2.4, 1.9]}}}, "in_rev-vdW-DF2": {"apart": {"HCOOH*": "O to 1 Ir", "CHOH*": "C to 1 Ir", "O*": "O to 2 Ir"}, "along_the_path": {"before": {"eV_against_the_top_on_the_structures_mesh": -0.3, "parting_O1–C2_Å": 1.43, "bonded": "O to 2 Ir; C to 1 Ir"}, "top": {"eV_against_the_top_on_the_structures_mesh": 0.0, "parting_O1–C2_Å": 1.98, "bonded": "O to 2 Ir; C to 1 Ir"}, "after": {"eV_against_the_top_on_the_structures_mesh": -0.04, "parting_O1–C2_Å": 2.34, "bonded": "O to 2 Ir; C to 1 Ir"}}, "at_the_top": {"bonds_to_the_slab_Å": {"O1–Ir(s)": [1.98, 2.03], "C2–Ir(s)": [2.01]}, "own_bonds_Å": {"C2–H3": 1.09, "C2–O4": 1.32, "O4–H5": 0.99}, "bader_charge_e": -0.53, "bader_charges_e": {"O1": -0.77, "C2": 0.65, "H3": 0.1, "O4": -1.07, "H5": 0.56}, "work_function_eV": {"the_layer_alone": 6.43, "with_it": 6.38}, "wavenumbers_cm-1": "213i 105 223 236 300 463 501 560 600 1010 1149 1256 1349 3092 3352", "to_the_nearest_spectators_Å": ["H5–C(l) 2.46", "H3–C(l) 2.48", "O1–C(l) 2.96"], "structure_Å": "O1 0.00 0.00 0.41; C2 0.06 1.86 1.08; H3 -0.96 1.74 1.44; O4 0.92 1.77 2.08; H5 1.82 2.01 1.76; Ir(s) 0.14 0.28 -1.54; Ir(s) -1.34 -1.51 0.20; Ir(s) 0.45 2.77 -0.67; C(l) 3.13 4.09 1.80; C(l) -3.10 0.54 1.81; C(l) -1.66 -1.89 1.98"}}, "notes": ["In RPBE the reactant lies above the free molecule at this structure, so barriers and rates from that state mean little there."], "run_times": ["a search for a fragment's layers with the learned potential PET-MAD (116 atoms): 2,679 s on 16 vCPUs (AMD EPYC).", "anneals by molecular dynamics, and relaxations with a learned potential, and not DFT (92 atoms): 145 s on one shared H100.", "relaxations with a learned potential, and not DFT (92 atoms): 2 s on one shared H100.", "rev-vdW-DF2 relaxation of a slab in our DFT code, 5 runs (92 atoms): 121 to 552 s each on 16 vCPUs (AMD EPYC, Intel Xeon).", "rev-vdW-DF2 single point on a slab in our DFT code, with a search for lower electronic states, 3 runs (92 to 97 atoms): 45 to 515 s each on 16 vCPUs (AMD EPYC, Intel Xeon).", "a search for a fragment's poses with the learned potential PET-MAD (77 atoms): 428 s on 16 vCPUs (AMD EPYC).", "a search for a step's saddles with the learned potential PET-MAD, 2 runs (77 to 97 atoms): 463 to 1,687 s each on 16 vCPUs (AMD EPYC).", "a search for a fragment's poses among spectators with the learned potential PET-MAD (97 atoms): 612 s on 16 vCPUs (Intel Xeon).", "rev-vdW-DF2 search for a saddle and its ends in our DFT code, with the learned potential PET-MAD choosing the steps (97 atoms): 1,227 s on 16 vCPUs (Intel Xeon).", "r²SCAN+rVV10 single point on a slab in our DFT code, with a search for lower electronic states, 2 runs (92 to 97 atoms): 243 to 539 s each on 16 vCPUs (AMD EPYC, Intel Xeon).", "optB88-vdW single point on a slab in our DFT code, with a search for lower electronic states, 2 runs (92 to 97 atoms): 72 to 101 s each on 16 vCPUs (AMD EPYC, Intel Xeon).", "RPBE single point on a slab in our DFT code, with a search for lower electronic states, 2 runs (92 to 97 atoms): 74 to 181 s each on 16 vCPUs (AMD EPYC, Intel Xeon).", "rev-vdW-DF2 force constants of an adsorbate by finite differences in our DFT code (97 atoms): 499 s on 16 vCPUs (AMD EPYC)."]}